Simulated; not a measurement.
{"formula": "AgSnGeO5", "space_group": "C2/c", "property": "dielectric response", "method": {"name": "r²SCAN finite displacements for the vibrations and the Born charges, by forces and Berry phases, and HSE06 perturbation theory for the electronic permittivity, at 0 K, in its magnetic order", "program": "dft", "known_error": "In our tests of this method on magnetic insulators in which HSE06 gave a value, most of them with a U, the electronic permittivity was typically 5% from the measured one (12 crystals, whose mean errors reached 10%), and the static one typically 7% (15, many measured at room temperature, whose mean errors reached 21%), but no tested crystal had a moment on a 4d or 5d metal."}, "notes": ["Perturbation theory here doesn't take r²SCAN with spin, so the electronic permittivity is HSE06's, on the same structure.", "The indices and the reflectance, at normal incidence, hold well below the gap and above the vibrations, and the polarisability is by Clausius and Mossotti's relation. A single permittivity is a mean over directions, and the single index and the reflectance follow from the mean electronic permittivity. The principal indices are listed lowest first, and the birefringence is their spread.", "Tensors have x along a and y in the plane of a and b, and a Born tensor is that of the atom at its site's listed position, with a row for each direction of the field. An element's sites are numbered in the structure's order.", "The listed frequencies are harmonic, at Γ and transverse, with each degenerate set given once, and a negative one is imaginary. Stability away from Γ wasn't calculated.", "The values leave out spin–orbit coupling.", "The remaining notes are on the crystal's structure and ground state.", "r²SCAN can choose the wrong magnetic order, or give one to a crystal that really has none."], "caution": "Some of these results are doubtful; see the notes after them.", "values": {"static_permittivity": null, "electronic_permittivity": 4.59, "ionic_permittivity": null, "refractive_index": 2.14, "principal_refractive_indices": [1.877, 2.249, 2.278], "birefringence": 0.401, "reflectance_below_the_gap": 0.132, "electronic_polarisability_Å3_per_formula_unit": 13.1, "static_permittivity_tensor": null, "electronic_permittivity_tensor": [[4.92, 0, 0.61], [0, 5.06, 0], [0.61, 0, 3.79]], "born_charges_e": [{"site": "Ag", "mean": 2.18, "tensor": [[2.86, 0, 0.92], [0, 1.93, 0], [0.64, 0, 1.75]]}, {"site": "Sn", "mean": 4.58, "tensor": [[4.38, -0.62, 0.3], [-0.83, 4.67, 1.66], [0.67, -0.09, 4.69]]}, {"site": "Ge", "mean": 3.54, "tensor": [[3.98, 0, -0.43], [0, 3.84, 0], [-0.04, 0, 2.8]]}, {"site": "O1", "mean": -1.89, "tensor": [[-1.32, 0, 0.4], [0, -2.03, 0], [0.42, 0, -2.3]]}, {"site": "O2", "mean": -2.09, "tensor": [[-2.62, 0.34, 0.14], [0.11, -2.07, -0.39], [-0.21, -0.45, -1.6]]}, {"site": "O3", "mean": -2.11, "tensor": [[-2.33, -0.28, -0.73], [-0.25, -2.13, -0.39], [-0.64, -0.12, -1.87]]}], "infrared_active_frequencies_cm-1": [-66, 108, 128, 136, 166, 177, 188, 225, 226, 244, 253, 265, 301, 322, 410, 431, 461, 494, 545, 645, 701, 723, 793, 837], "permittivity_that_each_adds": null, "other_optical_frequencies_cm-1": [-101, 70, 130, 141, 157, 175, 226, 257, 262, 285, 298, 412, 441, 451, 498, 534, 609, 698, 718, 816, 830], "highest_polar_longitudinal_frequency_cm-1": 851}, "structure": {"cell": {"a": 6.484, "b": 9.037, "c": 7.499, "beta": 113.47}, "sites": [["Ag", "4e", 0, 0.3231, 0.25], ["Sn", "4a", 0, 0, 0], ["Ge", "4e", 0, 0.6863, 0.25], ["O", "4e", 0, 0.0886, 0.25], ["O", "8f", 0.1372, 0.1957, 0.6425], ["O", "8f", 0.1783, 0.4298, 0.9305]], "relaxed_in": "r²SCAN", "starting_structure": "a calculated one from the Alexandria database"}, "ground_state": {"method": "r²SCAN", "program": "dft", "energy_above_hull_meV_per_atom": 62, "magnetic_order": "antiferromagnetic"}, "notes_on_the_results": {"notes": ["The static permittivity is too unsure to count as a result. A vibration at Γ is imaginary, at 101i cm⁻¹, so in r²SCAN the crystal would distort, unless zero-point motion or heat holds it. The ions' response holds only at a minimum. Moving the atoms along the vibration at 101i cm⁻¹ would lower the space group to P-1. From the electrons and the real vibrations alone, the static permittivity would be 12.1 along b, and from 8.40 to 13.2 in the plane of a and c, with a mean of 11.3. That leaves out a polar vibration that came out imaginary or at zero, so a real crystal's value may be far higher for a field along that vibration's dipole.", "The lowest optical vibration's kinetic energy is 59% O and 32% Ag, and the highest one's 96% O.", "By site, the lowest vibration's kinetic energy is 46% O3, 32% Ag and 12% O2.", "Where the gap without exact exchange is narrow or closed, as it is here, HSE06's electronic permittivity can be far off.", "The structure's symmetry forbids piezoelectricity.", "For comparison, the crystal was relaxed again and calculated wholly in PBEsol, with a U of 5 eV on Ag. Its volume there is 0.4% larger. Its gap on the k-mesh is then 0.78 eV. That gives a mean electronic permittivity of 7.09 and no firm static one, with the lowest vibration at 105i cm⁻¹. That relaxation, and any run in PBEsol with phonons or Berry phases, count in this record's times, but not in its values.", "The remaining notes are on the crystal's structure and ground state.", "Without a U, the gap in r²SCAN of a compound with moments on an open d shell can be several times too narrow."]}, "run_times": {"this_property": ["r²SCAN finite-difference Γ-point phonons with their ground state (32 atoms, 60 k-points, spin-polarised): 25 min on 16 vCPUs (Intel Xeon).", "r²SCAN single point with Berry-phase polarisation, 25 runs (32 atoms, 120 k-points, spin-polarised): 36 s to 5.7 min each on 16 vCPUs (Intel Xeon), summing to 57 min.", "HSE06 single point (32 atoms, 20 k-points, spin-polarised): 89 s on 16 vCPUs (Intel Xeon).", "HSE06 DFPT permittivity and Born charges with their ground state (32 atoms, 20 k-points, further k-points of its own for the field's response, spin-polarised): 15 min on 32 vCPUs (Intel Xeon).", "PBEsol+U single point, 2 runs (32 atoms, 24 k-points, spin-polarised): 29 to 31 s each on 4 vCPUs (Intel Xeon).", "PBEsol+U single point, 2 runs (32 atoms, spin-polarised): 14 s (100 k-points) and 22 s (128 k-points) on 16 vCPUs (AMD EPYC).", "PBEsol+U search for the lowest filling of the orbitals (32 atoms, 8 k-points, spin-polarised, light settings): 78 s on 4 vCPUs (Intel Xeon).", "PBEsol+U relaxation (32 atoms, 48 k-points, spin-polarised, 6 steps): 36 s on 16 vCPUs (Intel Xeon).", "PBEsol+U single point with band energies, 3 runs (32 atoms, 100 k-points, spin-polarised): from 20 s (bands at 32 k-points) to 45 s (bands at 124 k-points) on 16 vCPUs (AMD EPYC), summing to 92 s.", "PBEsol+U DFPT Γ-point phonons, permittivity and Born charges with their ground state (32 atoms, 60 k-points, further k-points of its own for the field's response, spin-polarised): 11 min on 16 vCPUs (Intel Xeon).", "Together these used 34 vCPU-hours."]}}